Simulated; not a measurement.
{"property": "core-level binding energies and their shifts (XPS)", "surface": "bare CoSi₂(111), ending in a Si–Co–Si trilayer", "species": "ZrCl4 (zirconium tetrachloride), after a reaction on the surface. It is split into Cl3Zr (bonded to the surface's Co and Si) and Cl (bonded to the surface's Co and Si). Within the adsorbate 1 Zr–Cl bond opened.", "structure_from": "r²SCAN+rVV10 in our DFT code relaxed it, after a search with a learned potential. That search was for the whole adsorbate and met this product on the way, so other products may lie lower, and the barrier to it wasn't calculated. In that functional it lies at -1.79 eV from the clean slab and the free adsorbate.", "series": ["Core levels of the products of the adsorption of compounds of Zr on bare CoSi₂(111), ending in a Si–Co–Si trilayer, changing the ligands", "Core levels of the products of the adsorption of the compounds MCl4 on bare CoSi₂(111), ending in a Si–Co–Si trilayer, changing the central atom M", "Core levels of the products of the adsorption of ZrCl4 on bare silicides and aluminides, changing the compound"], "slab": "The slab was cut from the bulk crystal, with 3 Si–Co–Si trilayers. The lowest is held at the bulk's places. Here its cell has 54 Si, 27 Co, Zr and 4 Cl in all, on 1.10 nm², which makes 0.91 of the added species per nm².", "definition": "A binding energy is the energy that takes one electron out of that atom's core shell, with the other electrons relaxed and the nuclei held, as in the main line of an X-ray photoelectron spectrum (XPS). It counts from the Fermi level. For a shift from a gas, the clean face's work function is added. A shift is this line less the other, so that a positive one is a higher binding energy. Its initial-state part is the change in the depth of the shell's Kohn–Sham level without a hole, and its final-state part is the rest, which is negative where the hole is better screened. Satellites, multiplets and vibrations are left out.", "method": "Plane-wave PAW DFT in VASP 6.6.1, in r²SCAN, RPBE and PBEsol, all on that one structure, with a cutoff of 450 eV, real-space projectors, Gaussian smearing of 0.15 eV, a shifted 3×3 mesh, and the Coulomb kernel cut off across the vacuum. The PAW files are Si_GW, Co, Zr_sv and Cl_GW. Each energy is the difference of two self-consistent total energies, with and without the hole (ΔSCF). The hole is spherical and has no spin, and the rest of the core is frozen. The runs have no spin. The electron goes to the Fermi level. Our own classical correction, for a charge and its mirror image with the calculated dipole, takes out the repulsion of the hole's periodic images. Charges are Bader's, from critic2, and count the hole's own. They're only a rough guide to a shift, since a hole makes its atom's basin swell, and the border between two atoms of one element moves easily. So a species' gain of Bader electrons overstates what the hole draws from the slab, most of all where its atom is bonded to the surface. A bond here is a distance within about 0.4 Å of the sum of two covalent radii.", "scale": "The calculation gives only differences, so each functional is made to match one measured line of each element, which no shift depends on: Zr 3d5/2 at 178.8 eV from the Fermi level in zirconium (as given by the X-Ray Data Booklet); Cl 2p3/2 at 207.39 eV in HCl gas (as given by Beach, 1985); Si 2p3/2 at 107.1 eV in SiH4 gas (our estimate from the 107.3 eV that Ozaki et al., 2016 give for Si 2p, which we take for the doublet's centre); Co 2p3/2 at 778.06 eV from the Fermi level in CoTe₂ (as given by Shelke et al., 2025).", "known_errors": "Our lab check was on faces of metals, clean and with atoms or small molecules. r²SCAN missed 19 measured shifts of the substrate's own top atoms by 0.07 eV on average, or 20% of their mean size (RPBE by 0.06 eV and PBEsol by 0.06 eV), and by 0.1 at most, and had the right sign in 15 of the 15 of 0.2 eV or more. It missed 34 binding energies by 0.20 eV on average, or 0.05% (RPBE by 0.26 eV and PBEsol by 0.27 eV), and by 0.7 at most. In a change of those from one species or surface to another it missed by 0.29 eV, or 23% of the changes' mean size. That met our own marks. It had no case like this one, with such a species on this sort of substrate, so these values' errors may be larger. A transition metal's own line in a compound is less sure: r²SCAN missed 6 measured shifts of Ti, Cr, Fe and Co between gases by 0.45 eV on average, or 18% (HSE06 by 0.30 eV). The scale of Zr and Co is set in a metallic crystal, and carries over to other materials less well. On such scales r²SCAN's binding energies of gases were off from measurements by -0.1 to +0.1 eV for Sn, -1.2 to -0.3 eV for Ti, -1.1 to -0.3 eV for Cr, +0.3 to +0.4 eV for Fe and +0.2 to +0.9 eV for Co (at most 0.3%), and no other element was tested. A distance between such a line and another element's has that error too, and shifts between like compounds should be surer. On the molecules by which we chose the PAW files, r²SCAN's shifts differed on average from those of all-electron PySCF, whose whole core relaxes, by 0.05 eV for Zr (2%; 4 molecules; 0.05 eV in the final-state part alone), 0.09 eV for Cl (3%; 7 molecules; 0.03 eV in the final-state part alone), 0.18 eV for Si (7%; 6 molecules; 0.11 eV in the final-state part alone) and 0.04 eV for Co (5%; 2 molecules; 0.17 eV in the final-state part alone). In tests on Al, Cu or Ru, a line moved by 0.02 eV on average and 0.07 at most with the holes twice as far apart, at the same coverage (6 holes, in PBEsol); by 0.01 eV on average and 0.02 at most with a finer k-mesh (6 holes, in PBEsol); by 0.04 eV on average and 0.14 at most with a cutoff of 600 eV and exact projectors (6 holes, in r²SCAN). At the top of a tall species the holes' distance moved one by 0.11 eV. No thicker slab of a metal was tested. No shift of a surface species from a free molecule was checked against measurements, and such a one also has the error of the face's vacuum level. The lines are for this coverage, and include the field of the species in the other cells. In three PBEsol tests outside metals, a quarter of the coverage moved a line by 0.14 to 0.37 eV, or 14 to 27% of the species' change to the vacuum level. A line also depends on its structure: bonds 0.02 Å shorter moved one molecule's Hf 4f by 0.22 eV.", "not_calculated": "The lines of 2 further sorts of atom in or beside the species.", "substrate": {"about": "Its own lines are of a hole in a supercell of 81 atoms of the bulk crystal, at the slab's calculated lattice. The scales' crystals have lattices of their own, so even a pure metal's line can differ a little from the one that sets its scale.", "binding_energy_eV": {"Co 2p3/2": {"r²SCAN": 778.54, "RPBE": 778.61, "PBEsol": 778.59}, "Si 2p3/2": {"r²SCAN": 99.39, "RPBE": 99.5, "PBEsol": 99.58}}, "clean_face's_work_function_eV": {"r²SCAN": 5.29, "RPBE": 5.06, "PBEsol": 5.2}, "work_function_with_the_species_in_r²SCAN_eV": 5.34}, "lines": [{"line": "Zr 3d5/2", "atom": "Zr1", "which_is": "Zr in Cl3Zr, bonded to 3 Cl, and to 4 Si and 3 Co of the surface", "atoms_like_it_with_itself": 1, "bond_lengths_ang": {"Cl": [2.35, 2.56, 2.56], "surface Si": [2.69, 2.82, 2.82, 3.07], "surface Co": [2.95, 2.96, 3.16]}, "height_over_the_clean_face's_outermost_heavy_atom_ang": 1.6, "binding_energy_eV": {"r²SCAN": 180.24, "RPBE": 180.12, "PBEsol": 180.08}, "shifts": [{"from": "free ZrCl4's Zr bonded to 4 Cl", "eV": {"r²SCAN": -3.82, "RPBE": -3.81, "PBEsol": -3.68}, "initial-state_part_in_r²SCAN_eV": -0.51, "final-state_part_in_r²SCAN_eV": -3.31}], "in_r²SCAN": {"bader_charge_without_and_with_the_hole_e": [1.98, 1.58], "species'_gain_of_bader_electrons_with_the_hole": 1.28, "correction_for_the_hole's_images_already_included_eV": 0.0}}, {"line": "Cl 2p3/2", "atom": "Cl2", "which_is": "Cl, bonded to Si and Co of the surface", "atoms_like_it_with_itself": 1, "bond_lengths_ang": {"surface Si": [2.16], "surface Co": [2.42]}, "height_over_the_clean_face's_outermost_heavy_atom_ang": 1.6, "binding_energy_eV": {"r²SCAN": 198.82, "RPBE": 198.86, "PBEsol": 198.91}, "shifts": [{"from": "free ZrCl4's Cl bonded to Zr", "eV": {"r²SCAN": -1.89, "RPBE": -1.98, "PBEsol": -1.9}, "initial-state_part_in_r²SCAN_eV": 0.79, "final-state_part_in_r²SCAN_eV": -2.68}], "in_r²SCAN": {"bader_charge_without_and_with_the_hole_e": [-0.66, -0.08], "species'_gain_of_bader_electrons_with_the_hole": 0.49, "correction_for_the_hole's_images_already_included_eV": -0.01}}, {"line": "Cl 2p3/2", "atom": "Cl3", "which_is": "Cl in Cl3Zr, bonded to Zr, and to Si of the surface", "atoms_like_it_with_itself": 2, "bond_lengths_ang": {"Zr": [2.56], "surface Si": [2.3]}, "height_over_the_clean_face's_outermost_heavy_atom_ang": 2.2, "binding_energy_eV": {"r²SCAN": 198.74, "RPBE": 198.77, "PBEsol": 198.81}, "shifts": [{"from": "free ZrCl4's Cl bonded to Zr", "eV": {"r²SCAN": -1.97, "RPBE": -2.07, "PBEsol": -2.0}, "initial-state_part_in_r²SCAN_eV": 0.68, "final-state_part_in_r²SCAN_eV": -2.65}], "in_r²SCAN": {"bader_charge_without_and_with_the_hole_e": [-0.68, -0.07], "species'_gain_of_bader_electrons_with_the_hole": 0.58, "correction_for_the_hole's_images_already_included_eV": -0.01}}, {"line": "Cl 2p3/2", "atom": "Cl4", "which_is": "Cl in Cl3Zr, bonded to Zr", "atoms_like_it_with_itself": 1, "bond_lengths_ang": {"Zr": [2.35]}, "height_over_the_clean_face's_outermost_heavy_atom_ang": 3.6, "binding_energy_eV": {"r²SCAN": 198.06, "RPBE": 198.14, "PBEsol": 198.17}, "shifts": [{"from": "free ZrCl4's Cl bonded to Zr", "eV": {"r²SCAN": -2.65, "RPBE": -2.7, "PBEsol": -2.64}, "initial-state_part_in_r²SCAN_eV": -0.51, "final-state_part_in_r²SCAN_eV": -2.14}], "in_r²SCAN": {"bader_charge_without_and_with_the_hole_e": [-0.6, 0.03], "species'_gain_of_bader_electrons_with_the_hole": 0.7, "correction_for_the_hole's_images_already_included_eV": -0.1}}, {"line": "Si 2p3/2", "atom": "Si5", "which_is": "surface Si bonded to 3 Co and 2 Si, and to Cl and Zr of the species", "atoms_like_it_with_itself": 2, "bond_lengths_ang": {"Co": [2.24, 2.26, 2.28], "Si": [2.53, 2.55], "species Cl": [2.3], "species Zr": [2.82]}, "height_over_the_clean_face's_outermost_heavy_atom_ang": -0.1, "binding_energy_eV": {"r²SCAN": 99.5, "RPBE": 99.58, "PBEsol": 99.67}, "shifts": [{"from": "the substrate's own line", "eV": {"r²SCAN": 0.11, "RPBE": 0.08, "PBEsol": 0.1}, "initial-state_part_in_r²SCAN_eV": 0.16, "final-state_part_in_r²SCAN_eV": -0.05}], "in_r²SCAN": {"bader_charge_without_and_with_the_hole_e": [0.66, -0.24], "correction_for_the_hole's_images_already_included_eV": 0.0}}, {"line": "Co 2p3/2", "atom": "Co6", "which_is": "surface Co bonded to 7 Si, and to Zr of the species", "atoms_like_it_with_itself": 3, "bond_lengths_ang": {"Si": "2.26 to 2.36", "species Zr": [2.95]}, "height_over_the_clean_face's_outermost_heavy_atom_ang": -0.6, "binding_energy_eV": {"r²SCAN": 778.41, "RPBE": 778.46, "PBEsol": 778.46}, "shifts": [{"from": "the substrate's own line", "eV": {"r²SCAN": -0.13, "RPBE": -0.14, "PBEsol": -0.13}, "initial-state_part_in_r²SCAN_eV": 0.02, "final-state_part_in_r²SCAN_eV": -0.15}], "in_r²SCAN": {"bader_charge_without_and_with_the_hole_e": [-1.09, -0.8], "range_of_the_like_atoms'_initial-state_shifts_from_this_one_eV": [-0.07, 0.0], "correction_for_the_hole's_images_already_included_eV": 0.0}}, {"line": "Si 2p3/2", "atom": "Si7", "which_is": "surface Si bonded to 4 Co and 2 Si, and to Zr of the species", "atoms_like_it_with_itself": 1, "bond_lengths_ang": {"Co": [2.24, 2.3, 2.3, 2.3], "Si": [2.56, 2.56], "species Zr": [3.07]}, "height_over_the_clean_face's_outermost_heavy_atom_ang": -1.5, "binding_energy_eV": {"r²SCAN": 99.34, "RPBE": 99.45, "PBEsol": 99.52}, "shifts": [{"from": "the substrate's own line", "eV": {"r²SCAN": -0.05, "RPBE": -0.05, "PBEsol": -0.05}, "initial-state_part_in_r²SCAN_eV": 0.02, "final-state_part_in_r²SCAN_eV": -0.07}], "in_r²SCAN": {"bader_charge_without_and_with_the_hole_e": [0.61, -0.45], "correction_for_the_hole's_images_already_included_eV": 0.0}}, {"line": "Co 2p3/2", "atom": "Co8", "which_is": "surface Co bonded to 7 Si, and to Cl of the species", "atoms_like_it_with_itself": 1, "bond_lengths_ang": {"Si": "2.31 to 2.39", "species Cl": [2.42]}, "height_over_the_clean_face's_outermost_heavy_atom_ang": -0.5, "binding_energy_eV": {"r²SCAN": 778.27, "RPBE": 778.33, "PBEsol": 778.34}, "shifts": [{"from": "the substrate's own line", "eV": {"r²SCAN": -0.27, "RPBE": -0.28, "PBEsol": -0.26}, "initial-state_part_in_r²SCAN_eV": -0.09, "final-state_part_in_r²SCAN_eV": -0.18}], "in_r²SCAN": {"bader_charge_without_and_with_the_hole_e": [-0.77, -0.53], "correction_for_the_hole's_images_already_included_eV": 0.0}}], "agreement_of_the_functionals": {"shifts_whose_sign_they_agree_on": 6, "shifts_whose_sign_they_disagree_on": 0, "other_shifts_within_0.1_eV_of_zero_in_one_or_more": 2, "their_mean_span": "0.06 eV, or 4% of the shifts' mean size"}, "clean_face's_top_atoms'_binding_energies_in_r²SCAN_eV": ["Si bonded to 3 Co and 3 Si, 0.0 Å deep: 98.54", "Co bonded to 7 Si, 0.7 Å deep: 778.24", "Si bonded to 4 Co and 3 Si, 1.4 Å deep: 99.23", "Si bonded to 4 Co, 2.9 Å deep: 99.33"], "structure": {"about": "In Å, with z along the outward normal. The atoms with lines are numbered, and the rest of the species and the slab's nearest atoms follow.", "cell_ang": [[11.259, 0.0, 0.0], [-5.629, 9.75, 0.0], [0.0, 0.0, 22.0]], "atoms": ["Zr1 0.00 0.00 0.00", "Cl2 5.63 0.10 0.08", "Cl3 2.04 1.38 0.68", "Cl4 0.00 -1.20 2.03", "Si5 -1.95 1.25 -1.62", "Co6 -1.82 -0.97 -2.12", "Si7 0.00 0.05 -3.07", "Co8 5.63 -1.05 -2.05", "Cl -2.04 1.39 0.68", "Si 5.63 1.25 -1.74", "Co 0.00 0.07 -5.31", "Co -3.77 2.25 -2.44", "Co 0.00 2.21 -2.26", "Si -3.66 -2.15 -1.53", "Si 0.00 -2.22 -1.51", "Co 1.82 -0.97 -2.12", "Si 1.95 1.25 -1.62", "Si 5.63 -3.16 -2.98", "Si -3.74 0.01 -2.94", "Si 3.66 -2.15 -1.54", "Si 3.74 0.01 -2.94", "Si -1.87 -0.99 -4.48", "Si -1.87 -3.15 -3.02", "Si 5.63 -1.01 -4.44", "Si -1.85 3.35 -3.03", "Si 1.87 -0.99 -4.48", "Si 0.00 2.25 -4.56"]}, "run_times": ["the ground state of a slab in VASP, in PBEsol and then RPBE and then r²SCAN (86 atoms): 1,856 s on 16 vCPUs (AMD EPYC).", "a core hole of a slab in VASP, in PBEsol and then RPBE and then r²SCAN, 8 runs (86 atoms): 1,359 to 2,273 s each on 16 vCPUs (AMD EPYC, Intel Xeon)."]}